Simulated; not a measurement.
{"formula": "Ba6Y2Al4O15", "space_group": "P2/c", "property": "spin–orbit splittings at the band edges", "method": {"name": "r²SCAN with spin–orbit coupling", "program": "dft", "known_error": "In our tests on 11 semiconductors with no atom heavier than tellurium, r²SCAN's split-off energies were typically 5% under the measured ones (in Carrier and Wei, arXiv:cond-mat/0403409), while its gaps are usually too narrow, and its spin splittings have had only one test against measurement (Sakano et al., arXiv:1205.3005)."}, "notes": ["The bands, and so the gap, were made self-consistent with spin–orbit coupling, with no atom moved.", "The crystal has an inversion, which with time reversal keeps every level twofold, so no band's spins are split.", "Coordinates of k are in the reciprocal axes of the conventional cell.", "The remaining notes are on the crystal's structure and ground state.", "The gap in r²SCAN is typically 20 to 30% too narrow, by our tests."], "values": {"r²SCAN_gap_without_the_coupling_eV": 4.58, "r²SCAN_gap_with_the_coupling_eV": 4.59, "valence_top_at": "near k = (0, 0.17, 0)", "conduction_bottom_at": "Γ", "valence_spin_splitting_meV": 0, "valence_spin_splitting_coefficient_α_eV_Å": 0, "conduction_spin_splitting_meV": 0, "conduction_spin_splitting_coefficient_α_eV_Å": 0}, "structure": {"cell": {"a": 7.841, "b": 5.906, "c": 18.361, "beta": 91.6}, "sites": [["Ba", "2e", 0, 0.2281, 0.25], ["Ba", "2f", 0.5, 0.1796, 0.25], ["Ba", "4g", 0.0295, 0.2482, 0.5902], ["Ba", "4g", 0.4983, 0.2551, 0.5822], ["Y", "4g", 0.2469, 0.2491, 0.4107], ["Al", "4g", 0.2215, 0.2668, 0.7679], ["Al", "4g", 0.2471, 0.2475, 0.0562], ["O", "2e", 0, 0.7107, 0.25], ["O", "4g", 0.0567, 0.262, 0.1068], ["O", "4g", 0.2344, -0.0014, 0.0019], ["O", "4g", 0.2356, 0.4832, 0.9953], ["O", "4g", 0.2452, 0.0454, 0.833], ["O", "4g", 0.2711, 0.4764, 0.312], ["O", "4g", 0.3098, 0.1811, 0.6872], ["O", "4g", 0.4602, 0.2531, 0.092]], "relaxed_in": "r²SCAN", "starting_structure": "a calculated one from the Materials Project"}, "ground_state": {"method": "r²SCAN", "program": "dft", "energy_above_hull_meV_per_atom": 0, "magnetic_order": "none"}, "notes_on_the_results": {"notes": ["Without the coupling, neither edge is a threefold level that lies clear of the other bands, so no split-off energy is given."]}, "run_times": {"this_property": ["r²SCAN+SOC single point with band energies (54 atoms, 12 k-points, with a search for the band edges over many further k-points): 64 s on 16 vCPUs (Intel Xeon)."]}}